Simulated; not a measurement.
{"formula": "LiSrIrH6", "space_group": "F-43m", "property": "refractive index and optical absorption", "method": {"name": "r²SCAN by independent particles, moved to HSE06's gap, without excitons, local fields, phonons or spin–orbit coupling", "program": "dft", "known_error": "In our tests on 54 crystals with direct gaps over 1.2 eV, it missed the refractive index measured below the gap by 3% on average, while Abbe numbers were about a quarter too high, and absorption near the edge was often only half the measured."}, "notes": ["If p, d or f levels of Ir form a band edge, spin–orbit coupling mixes them, which can brighten a weak or forbidden transition, though not one that parity forbids.", "If this gap lies between the filled and the empty d levels of Ir, excitations within that shell can absorb light far below it.", "The onsets share the error of HSE06's gap. In our tests on nine compounds of Pd, Pt or Ir without moments, none an oxide, fluoride or chloride, HSE06 missed the measured gap by 0.3 eV on average, either way.", "The remaining notes are on the crystal's structure and ground state.", "The gap in r²SCAN is typically 20 to 30% too narrow, by our tests.", "With spin–orbit coupling a gap in r²SCAN is usually too narrow, so it needn't be nearer the real one than the gap without."], "caution": "Some of these results are doubtful; see the notes after them.", "structure": {"cell": {"a": 7.313}, "sites": [["Li", "4a", 0, 0, 0], ["Sr", "4b", 0.5, 0.5, 0.5], ["Ir", "4c", 0.25, 0.25, 0.25], ["H", "24g", 0.0219, 0.25, 0.25]], "relaxed_in": "r²SCAN", "starting_structure": "a calculated one, made by putting other elements into a structure from the Materials Project or the Crystallography Open Database and relaxing it with the learned potential PET-OMat"}, "values": {"refractive_index_at_long_wavelengths": 1.94, "electronic_permittivity": 3.76, "refractive_index_at_589_nm": 1.98, "abbe_number": 32, "onset_of_direct_absorption_at_1_per_μm_eV": 5.19, "onset_above_band_gap_eV": 0.42, "onset_of_direct_absorption_at_10_per_μm_eV": 5.71, "direct_absorption_at_589_nm_per_μm": 0, "efficiency_of_an_ideal_solar_cell_0.5_μm_thick_by_direct_absorption_percent": 0.0}, "ground_state": {"method": "r²SCAN", "program": "dft", "energy_above_hull_meV_per_atom": 0, "magnetic_order": "none"}, "notes_on_the_results": {"notes": ["Every transition is moved up by 0.98 eV, which makes the least direct gap 4.77 eV, as in HSE06. That is also its band gap.", "The transition across r²SCAN's least direct gap, at X, is forbidden or nearly so: its Kane energy 2|p|²/m is under 0.01 eV. The first transition at that point whose mean Kane energy is 1 eV or more lies 0.88 eV higher.", "Direct absorption that is under 1 per μm, but can still matter in a thick piece, begins at the least direct gap of 4.77 eV.", "Up to 12 eV, the mean ε₂, smoothed by 0.1 eV, has peaks of 7.0 at 7.2 eV, 6.0 at 8.2 eV, 8.4 at 8.9 eV and 3.5 at 10.8 eV.", "Spin–orbit coupling, which is left out, narrows the least direct gap by 0.29 eV, and may move the onsets by as much."]}, "run_times": {"this_property": ["HSE06 single point (9 atoms, 4×4×4 k-mesh): 5 s on 16 vCPUs (AMD EPYC).", "r²SCAN single point with independent-particle optics (9 atoms, 6×6×6 k-mesh, 52 bands, k·p interpolation between the k-points): 20 s on 4 vCPUs (Intel Xeon).", "r²SCAN single point with independent-particle optics (9 atoms, 6×6×6 k-mesh, 1 k-point for the optics, 25 empty bands): 7 s on 4 vCPUs (Intel Xeon).", "Together these used 3.1 vCPU-minutes."]}}